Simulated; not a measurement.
{"reaction": "[Ga(H₂O)₆]³⁺ + C₇H₅N₂⁻ ⇌ [Ga(C₇H₆N₂)(OH)(H₂O)₄]²⁺ + H₂O", "what": "Binding of C₇H₅N₂⁻, to give Ga(III) with 1 × benzimidazole, at a net charge of +2", "ligand": {"name": "benzimidazole", "as_a_neutral_molecule": "C₇H₆N₂", "SMILES_without_its_movable_protons,_and_with_its_donors_numbered": "c12ccccc1[n-:1]c[n:2]2"}, "about": "An equilibrium in water at 25 °C and infinite dilution, of the sort that decides what wet etches, cleans and polishes dissolve and keep in solution. A complex here has one central atom, and is given in its lowest form found, with whatever number of bound waters that has. Ions and ligands are crossed to fill series, so many of these species would really precipitate, polymerise or react further, or form too slowly to be seen, and none of that is considered.", "series": ["Binding of C₇H₅N₂⁻, to give M(III) with 1 × benzimidazole, at a net charge of +2", "Binding of L, with a charge of −1, to give Ga(III) with 1 × L, at a net charge of +2", "Binding of C₇H₅N₂⁻, to give Ga(III) with n × benzimidazole, at a net charge of +3 − n"], "method": {"solvent": "There are two models of the water, both inside a continuum. The fuller one gives each solute 12 explicit outer waters, beyond any that are bound to its centre. The other has no outer waters. The continuum has no hydrogen bonds, and hydrates small or highly charged ions too weakly, so without outer waters a reaction that neutralises charge is often too favourable by many powers of ten.", "structures": "The learned potential OrbMol-v2, with a cheap continuum and corrections from DFT, searched the number of bound waters, the donors, the protons' places, the shape and the conformation. The lowest forms were then relaxed in B3LYP-D4 by PySCF, in C-PCM water with SMD's radii, with def2-SVP on H to F, def2-TZVP on heavier atoms (less the main groups' f functions), and diffuse functions on N, chalcogens and halogens. They were ranked by their free energy in ωB97M-V, the main method, less 8 kJ/mol for each bound water, which is our estimate of its gain from outer waters. The lowest was given outer waters, as were any close second and any likely form with one or two more bound waters, which may last only among outer ones. The lowest of those was then taken, by that method and the potential's vibrations, or by DFT's own where those were in doubt. It's used in every method. The model with no outer waters uses the form from which that cluster was begun, which needn't be its own lowest. Except under its clusters, a species is described below as it is with no outer waters.", "outer_waters": "The learned potential searched about 250 arrangements of the outer waters on that form, and B3LYP-D4 relaxed the whole of the likeliest cluster in which the solute keeps its protons and ligands. Its vibrations are from one-sided differences of DFT's forces, less the potential's estimate of their anharmonic error. A solute X has the chemical potential of X(H₂O)₁₂, less that of (H₂O)₁₂ at a twelfth of the liquid's concentration. One minimum so stands for the liquid's many arrangements. Bound waters may come off as it relaxes, which leaves more than 12 outer ones, and those further ones are subtracted at water's own chemical potential. The solute's conformation isn't searched again among the waters, so it may keep an inner hydrogen bond that they would really open. A free ligand, or an ion with only water's ligands, usually has the mean of two or three independent searches. Any CCSD(T) value with outer waters is ωB97M-V's, plus what CCSD(T) changes in the reaction without them, in which each proton is for this counted as H₃O⁺ less H₂O. There is none if a species has another form among the waters.", "free_energies": "All methods share the terms for nuclear motion: a rigid rotor with B3LYP-D4's unscaled harmonic vibrations, from differences of its forces, with Grimme's free-rotor entropy for modes under about 100 cm⁻¹. Small imaginary wavenumbers, which waters' nearly free turns often give, count as real. The terms include the spin's multiplicity and the symmetry number, which for a complex and its clusters is that of its donors on the nearest ideal polyhedron, halved if it's chiral and its ligand isn't. A linear complex has the whole molecule's, if that is larger. Other forms, conformers and orbital degeneracy aren't counted. Solutes are at 1 mol/L, and water is the pure liquid.", "energies": "Final energies are single points by PySCF, in the def2-TZVPD basis with density fitting, in SMD's continuum of water at 25 °C, with SMD18's radii for Br and I and at least 2 Å for each metal. Elements past Kr have def2's scalar-relativistic core potentials, and there is no other relativity, no spin–orbit coupling and no counterpoise correction. The second continuum is C-PCM, with 1.2 times the van der Waals radii (1.32 Å for H, and at least 2.4 Å for metals) and no surface tensions. The values in a vacuum are on the same structures. There most ions with two or more negative charges don't bind their last electrons, which only the basis holds in.", "water": "With outer waters, a water molecule's chemical potential is the step from (H₂O)₁₂ to (H₂O)₁₃, by the means of about 16 searches of each. Without them, it's that of one molecule in the continuum, at 55.34 mol/L.", "properties": "Charges, spins and Wiberg's bond orders are of ωB97M-V's orbitals in SMD, in intrinsic atomic orbitals that are built on the free atoms' Hartree–Fock orbitals. The frontier levels are that calculation's too, where the lowest empty one is often a diffuse state, and the dipole is about the centre of mass.", "tests": "Of 464 species that were searched again with twice the starts, 13 came out over 14 kJ/mol lower with outer waters, which is 2.5 powers of ten in a constant, and 13 as much higher. The largest fall was 25 kJ/mol. Of 925 searches of outer waters on ions that had several, 1 ended over 25 kJ/mol above their middle one, or the lower of two. Such a stray is left out, but wouldn't be noticed in a complex with a ligand, which nearly always has only one. In 189 reactions with no outer waters, ωB97M-V/def2-QZVPPD was 2.9 kJ/mol from the main method on average (4.2% of their free energies' mean size). In 189 reactions with no outer waters, ωB97M-V by Psi4 was 0.9 kJ/mol from the main method on average (1.3% of their free energies' mean size).", "runs": "The runs below include those on rival forms, whose warnings needn't apply to the forms that are used."}, "results": [{"model": "with 12 outer waters", "equation": "[Ga(H₂O)₆]³⁺ + C₇H₅N₂⁻ ⇌ [Ga(C₇H₆N₂)(OH)(H₂O)₄]²⁺ + H₂O", "known_error": "Against 553 binding constants that were measured, or follow from measured constants, ωB97M-V's values with 12 outer waters were 2.5 powers of ten off on average (50% of their mean size), with a mean error of +1.8. The other methods' average misses were: PBE0-D3(BJ) 3.3, r²SCAN-D4 2.9, CCSD(T) 2.5 (on 131). Between like-charged cases that differ only in the ion or the ligand, the 2741 changes were off by 67% of their measured mean size, and 92% of the 1754 of a power of ten or more had the right sign. Within one oxidation state, the 2708 changes were off by 67% of their measured mean size, and 92% of the 1736 of a power of ten or more had the right sign. The check of ωB97M-V, whose marks were 2 powers of ten, 50% and 85%, was missed. For the 270 with a ligand that we class, like this one, as binding by one donor, the mean error was +0.3, with a standard deviation of 1.9. For the 51 with this case's charges, the mean error was +0.3, with a standard deviation of 2.1. For the 7 with this ion, the mean error was +3.3, with a standard deviation of 3.2. Too few have this ligand to give an error for those.", "scatter": "Independent searches of one solute's outer waters scatter by about 6 kJ/mol, which here is a standard deviation of about 1.3 in the value.", "log₁₀ K of binding": {"ωB97M-V": 15.2, "PBE0-D3(BJ)": 14.4, "r²SCAN-D4": 14.6}, "agreement": "The 3 methods agree in sign, and span 0.8, or 5% of ωB97M-V's value. They share the structures and the model of the water, whose errors aren't in that spread."}, {"model": "with no outer waters", "equation": "[Ga(H₂O)₆]³⁺ + C₇H₅N₂⁻ ⇌ [Ga(C₇H₆N₂)(OH)(H₂O)₄]²⁺ + H₂O", "known_error": "Against 553 binding constants that were measured, or follow from measured constants, ωB97M-V's values with no outer waters were 9.3 powers of ten off on average (185% of their mean size), with a mean error of +9.3. The other methods' average misses were: PBE0-D3(BJ) 10.0, r²SCAN-D4 10.1, LC-ωPBE-D3(BJ) 10.4, CCSD(T) 9.1 (on 188). Between like-charged cases that differ only in the ion or the ligand, the 2741 changes were off by 121% of their measured mean size, and 93% of the 1754 of a power of ten or more had the right sign. Within one oxidation state, the 2708 changes were off by 120% of their measured mean size, and 93% of the 1736 of a power of ten or more had the right sign. The check of ωB97M-V, whose marks were 2 powers of ten, 50% and 85%, was missed. For the 270 with a ligand that we class, like this one, as binding by one donor, the mean error was +6.9, with a standard deviation of 5.1. For the 51 with this case's charges, the mean error was +10.5, with a standard deviation of 5.4. For the 7 with this ion, the mean error was +16.2, with a standard deviation of 8.6. Too few have this ligand to give an error for those.", "log₁₀ K of binding": {"ωB97M-V": 24.1, "PBE0-D3(BJ)": 24.4, "r²SCAN-D4": 23.6, "LC-ωPBE-D3(BJ)": 26.3}, "agreement": "The 4 methods agree in sign, and span 2.7, or 11% of ωB97M-V's value. They share the structures and the model of the water, whose errors aren't in that spread.", "in_another_continuum": {"ωB97M-V in C-PCM": 33.7}}], "free_energy's_parts_kJ_per_mol": {"ωB97M-V energy in a vacuum": -1471.5, "ωB97M-V SMD solvation": 1321.5, "B3LYP-D4 nuclear motion, with spin and symmetry": 12.4, "total with no outer waters": -137.5, "ωB97M-V change to the model with outer waters": 50.7, "total with 12 outer waters": -86.8}, "second_search": {"about": "The species were searched again, with twice the starts and other random numbers, and their outer waters once more. The record's other values are the first search's.", "equation": "[Ga(H₂O)₆]³⁺ + C₇H₅N₂⁻ ⇌ [Ga(C₇H₆N₂)(OH)(H₂O)₄]²⁺ + H₂O", "ωB97M-V's log₁₀ K of binding": {"with 12 outer waters": 13.1, "with no outer waters": 24.0}, "ωB97M-V_free_energy_above_the_first_search's_form_with_no_outer_waters_kJ_per_mol": {"[Ga(H₂O)₆]³⁺": 0.7, "C₇H₅N₂⁻": -0.1, "[Ga(C₇H₆N₂)(OH)(H₂O)₄]²⁺": 1.4}}, "species": [{"species": "[Ga(H₂O)₆]³⁺", "spin": "singlet", "coordination_number": 6, "shape": "octahedral", "bonds_to_the_centre": [{"donor": "H₂O", "B3LYP-D4_lengths_Å": [1.991, 1.992, 1.993, 1.997, 1.997, 1.997], "ωB97M-V_bond_orders": [0.4, 0.4, 0.4, 0.41, 0.41, 0.41]}], "ωB97M-V_charges_e": {"Ga": 1.45, "H₂O, on average": 0.26}, "most_positive_proton": {"on": "O", "ωB97M-V_charge_e": 0.459, "B3LYP-D4_bond_length_Å": 0.974}, "ωB97M-V_levels_eV": {"highest filled": -13.334, "lowest empty": 0.024}, "ωB97M-V_dipole_D": 5.44, "ωB97M-V_SMD_solvation_energy_kJ_per_mol": -2002.0, "B3LYP-D4_zero_point_energy_kJ_per_mol": 399.4, "symmetry_number": 24, "searched": {"relaxations by the learned potential": 264, "constitutions ranked by DFT": 7, "forms that DFT began to relax": 4}, "its_clusters_with_outer_waters": [{"hydrogen_bonds_given_to_the_outer_waters": 12, "hydrogen_bonds_taken_from_them": 1, "ωB97M-V_charge_on_them_e": 1.03, "B3LYP-D4_bonds_to_the_centre_Å": {"H₂O": [1.981, 1.985, 1.989, 1.994, 2.031, 2.034]}, "ωB97M-V_chemical_potential_less_that_with_no_outer_waters_kJ_per_mol": -91.6}, {"hydrogen_bonds_given_to_the_outer_waters": 12, "hydrogen_bonds_taken_from_them": 2, "ωB97M-V_charge_on_them_e": 1.04, "B3LYP-D4_bonds_to_the_centre_Å": {"H₂O": [1.981, 1.982, 1.991, 1.997, 2.013, 2.026]}, "ωB97M-V_chemical_potential_less_that_with_no_outer_waters_kJ_per_mol": -92.7}, {"hydrogen_bonds_given_to_the_outer_waters": 12, "hydrogen_bonds_taken_from_them": 1, "ωB97M-V_charge_on_them_e": 1.04, "B3LYP-D4_bonds_to_the_centre_Å": {"H₂O": [1.988, 1.988, 1.991, 1.993, 2.008, 2.031]}, "ωB97M-V_chemical_potential_less_that_with_no_outer_waters_kJ_per_mol": -103.5}]}, {"species": "C₇H₅N₂⁻", "spin": "singlet", "ωB97M-V_most_negative_donor's_charge_e": -0.59, "ωB97M-V_levels_eV": {"highest filled": -7.773, "lowest empty": 1.339}, "ωB97M-V_dipole_D": 5.14, "ωB97M-V_SMD_solvation_energy_kJ_per_mol": -243.6, "B3LYP-D4_zero_point_energy_kJ_per_mol": 276.9, "symmetry_number": 2, "searched": {"relaxations by the learned potential": 132, "constitutions ranked by DFT": 1, "forms that DFT began to relax": 1}, "its_clusters_with_outer_waters": [{"hydrogen_bonds_given_to_the_outer_waters": 0, "hydrogen_bonds_taken_from_them": 4, "ωB97M-V_charge_on_them_e": -0.35, "ωB97M-V_chemical_potential_less_that_with_no_outer_waters_kJ_per_mol": 1.7}, {"hydrogen_bonds_given_to_the_outer_waters": 0, "hydrogen_bonds_taken_from_them": 4, "ωB97M-V_charge_on_them_e": -0.36, "ωB97M-V_chemical_potential_less_that_with_no_outer_waters_kJ_per_mol": -5.1}, {"hydrogen_bonds_given_to_the_outer_waters": 0, "hydrogen_bonds_taken_from_them": 4, "ωB97M-V_charge_on_them_e": -0.35, "ωB97M-V_chemical_potential_less_that_with_no_outer_waters_kJ_per_mol": -8.3}]}, {"species": "[Ga(C₇H₆N₂)(OH)(H₂O)₄]²⁺", "spin": "singlet", "coordination_number": 6, "shape": "octahedral", "opposite_each_other": ["H₂O and H₂O", "H₂O and OH", "H₂O and ring N of C₇H₆N₂"], "bonds_to_the_centre": [{"donor": "ring N of C₇H₆N₂", "B3LYP-D4_lengths_Å": [2.004], "ωB97M-V_bond_orders": [0.48]}, {"donor": "OH", "B3LYP-D4_lengths_Å": [1.855], "ωB97M-V_bond_orders": [0.68]}, {"donor": "H₂O", "B3LYP-D4_lengths_Å": [2.065, 2.065, 2.076, 2.111], "ωB97M-V_bond_orders": [0.35, 0.35, 0.35, 0.33]}], "ωB97M-V_charges_e": {"Ga": 1.32, "C₇H₆N₂": 0.35, "OH": -0.55, "H₂O, on average": 0.22}, "the_ligands'_movable_protons_are_on": {"ring N": 1}, "most_positive_proton": {"on": "O", "ωB97M-V_charge_e": 0.447, "B3LYP-D4_bond_length_Å": 0.973}, "ωB97M-V_levels_eV": {"highest filled": -9.172, "lowest empty": 0.289}, "ωB97M-V_dipole_D": 18.41, "ωB97M-V_SMD_solvation_energy_kJ_per_mol": -893.2, "B3LYP-D4_zero_point_energy_kJ_per_mol": 616.0, "symmetry_number": 1, "searched": {"relaxations by the learned potential": 176, "constitutions ranked by DFT": 9, "forms that DFT began to relax": 9}, "other_forms": [{"form": "[Ga(C₇H₆N₂)(OH)(H₂O)₃]²⁺", "spin": "singlet", "shape": "trigonal bipyramidal", "donors": {"ring N of C₇H₆N₂": 1, "H₂O": 3, "OH": 1}, "the_ligands'_movable_protons_are_on": {"ring N": 1}, "free_energy_above_it_with_no_outer_waters_kJ_per_mol": {"ωB97M-V": 10.4, "PBE0-D3(BJ)": 4.5, "r²SCAN-D4": 13.4, "LC-ωPBE-D3(BJ)": 2.7}}], "B3LYP-D4_harmonic_wavenumbers_cm⁻¹": "33 58 73 93 121 133 136 139 155 159 172 178 190 199 206 216 217 230 243 288 301 306 357 381 443 452 454 473 478 503 558 586 588 607 648 660 668 677 681 701 772 796 798 850 889 897 911 981 1006 1024 1032 1122 1145 1154 1216 1271 1303 1337 1409 1445 1493 1528 1554 1577 1581 1583 1593 1648 1681 3190 3201 3214 3231 3287 3590 3722 3725 3726 3729 3797 3801 3802 3802 3819", "B3LYP-D4_atoms_Å": "Ga 0.000 0.000 0.000; C 2.473 2.562 2.287; C 2.897 3.842 2.652; C 2.262 4.911 2.024; C 1.243 4.704 1.067; C 0.824 3.426 0.706; C 1.455 2.343 1.334; N 1.278 0.963 1.206; C 2.143 0.388 2.036; N 2.872 1.300 2.698; H 3.686 3.991 3.391; H 2.558 5.932 2.276; H 0.772 5.571 0.598; H 0.041 3.273 -0.035; H 2.259 -0.684 2.174; O 0.420 0.921 -1.554; O -1.429 -1.254 -0.916; O -1.592 1.197 0.544; O -0.550 -1.155 1.635; O 1.335 -1.540 -0.329; H 3.595 1.084 3.383; H -0.121 0.628 -2.301; H -1.081 -1.777 -1.659; H -2.207 -0.784 -1.263; H -2.378 0.748 0.900; H -1.906 1.783 -0.166; H -0.729 -0.677 2.464; H -1.323 -1.722 1.472; H 1.070 -2.438 -0.064; H 1.636 -1.600 -1.252", "its_clusters_with_outer_waters": [{"hydrogen_bonds_given_to_the_outer_waters": 8, "hydrogen_bonds_taken_from_them": 3, "ωB97M-V_charge_on_them_e": 0.47, "B3LYP-D4_bonds_to_the_centre_Å": {"ring N of C₇H₆N₂": [2.031], "OH": [1.911], "H₂O": [2.016, 2.026, 2.061, 2.08]}, "ωB97M-V_chemical_potential_less_that_with_no_outer_waters_kJ_per_mol": -58.1}], "the_first_cluster's_B3LYP-D4_atoms_Å": "Ga 0.000 0.000 0.000; C 2.473 2.693 2.201; C 2.854 3.986 2.572; C 2.111 5.033 2.034; C 1.027 4.794 1.161; C 0.650 3.504 0.795; C 1.394 2.442 1.326; N 1.283 1.061 1.162; C 2.241 0.514 1.900; N 2.973 1.446 2.536; H 3.692 4.158 3.250; H 2.371 6.062 2.294; H 0.467 5.645 0.763; H -0.187 3.330 0.124; H 2.428 -0.553 1.989; O 0.482 0.971 -1.574; O -1.323 -1.184 -1.084; O -1.582 1.149 0.495; O -0.455 -1.083 1.694; O 1.366 -1.473 -0.265; H 3.759 1.251 3.153; H 0.175 0.498 -2.361; H -0.854 -1.606 -1.856; H -2.047 -0.625 -1.504; H -2.369 0.618 0.810; H -1.911 1.772 -0.208; H -0.890 -0.553 2.419; H -1.048 -1.850 1.535; H 1.064 -2.405 -0.065; H 1.811 -1.499 -1.152; O -3.136 0.258 -2.371; H -2.753 0.098 -3.269; H -2.948 1.201 -2.155; O -1.712 -0.285 -4.633; H -1.096 -0.954 -4.253; H -2.116 -0.714 -5.402; O -2.484 2.759 -1.462; H -3.098 3.485 -1.276; H -1.681 3.157 -1.893; O 0.545 -3.944 0.318; H 0.635 -4.560 -0.426; H -0.425 -3.834 0.447; O -1.813 0.242 3.586; H -1.527 1.163 3.693; H -2.639 0.296 3.069; O -5.312 -0.175 -0.758; H -4.626 -0.107 -1.463; H -5.801 -0.989 -0.952; O -0.113 3.387 -2.562; H 0.189 2.534 -2.144; H 0.379 4.084 -2.104; O -2.061 -3.088 0.706; H -2.070 -2.528 -0.102; H -2.892 -3.585 0.731; O 2.544 -1.445 -2.708; H 2.891 -0.517 -2.624; H 3.312 -2.019 -2.852; O -3.637 -0.315 1.386; H -4.313 -0.285 0.660; H -3.306 -1.229 1.373; O 3.089 1.115 -2.069; H 3.224 1.786 -2.754; H 2.113 1.151 -1.851; O -0.069 -2.081 -3.286; H 0.894 -1.888 -3.193; H -0.132 -3.015 -3.537"}], "run_times": ["a search by a learned potential (OrbMol-v2, with a cheap continuum), with single points by B3LYP-D4 in C-PCM water in PySCF, 3 runs (3 to 22 atoms): 18 to 231 s each on 8 vCPUs (AMD EPYC).", "relaxation of the likeliest forms by B3LYP-D4 in C-PCM water, in PySCF, 2 runs (19 atoms): 206 to 287 s each on 8 vCPUs (AMD EPYC).", "a search by a learned potential (OrbMol-v2, with a cheap continuum), with single points and forces by B3LYP-D4 in C-PCM water in PySCF, 2 runs (22 to 30 atoms): 124 to 1,270 s each on 8 vCPUs (AMD EPYC, Intel Xeon).", "relaxation of the likeliest forms by B3LYP-D4 in C-PCM water, in PySCF, 3 runs (3 to 14 atoms): 17 to 66 s each on 4 vCPUs (AMD EPYC).", "vibrations by B3LYP-D4 in C-PCM water, in PySCF, 3 runs (3 to 14 atoms): 5 to 359 s each on 4 vCPUs (AMD EPYC).", "def2-TZVPD single points in PySCF, in four functionals in SMD water, and in ωB97M-V also in C-PCM and a vacuum, 8 runs (3 to 19 atoms): 11 to 355 s each on 4 vCPUs (AMD EPYC, Intel Xeon).", "vibrations by B3LYP-D4 in C-PCM water, in PySCF, 6 runs (19 to 30 atoms): 266 to 1,843 s each on 16 vCPUs (AMD EPYC, Intel Xeon).", "a search of outer waters by a learned potential (OrbMol-v2, with a cheap continuum), 10 runs (50 to 66 atoms): 613 to 1,950 s each on 32 vCPUs (AMD EPYC, Intel Xeon).", "relaxation with outer waters by B3LYP-D4 in C-PCM water, in PySCF, 8 runs (50 to 55 atoms): 504 to 1,029 s each on 16 vCPUs (AMD EPYC, Intel Xeon).", "vibrations with outer waters by B3LYP-D4 in C-PCM water, in PySCF, 24 runs (50 to 66 atoms): 991 to 5,633 s each on 32 vCPUs (AMD EPYC, Intel Xeon).", "def2-TZVPD single points in PySCF, in three functionals in SMD water, 8 runs (50 to 55 atoms): 882 to 1,044 s each on 16 vCPUs (AMD EPYC).", "relaxation of the likeliest forms by B3LYP-D4 in C-PCM water, in PySCF, 2 runs (30 atoms): 830 to 892 s each on 16 vCPUs (AMD EPYC).", "def2-TZVPD single points in PySCF, in four functionals in SMD water, and in ωB97M-V also in C-PCM and a vacuum, 8 runs (27 to 30 atoms): 610 to 851 s each on 8 vCPUs (AMD EPYC).", "relaxation with outer waters by B3LYP-D4 in C-PCM water, in PySCF, 2 runs (66 atoms): 905 to 3,053 s each on 32 vCPUs (AMD EPYC, Intel Xeon).", "def2-TZVPD single points in PySCF, in three functionals in SMD water, 2 runs (66 atoms): 1,009 to 1,575 s each on 32 vCPUs (AMD EPYC, Intel Xeon).", "a search by a learned potential (OrbMol-v2, with a cheap continuum), with single points and forces by B3LYP-D4 in C-PCM water in PySCF, 3 runs (14 to 30 atoms): 112 to 846 s each on 16 vCPUs (AMD EPYC)."]}